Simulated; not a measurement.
{"formula": "UOs3B2", "space_group": "P6/mmm", "property": "magnetic ground state among collinear orders", "method": {"name": "r²SCAN", "program": "dft", "known_error": "On compounds of Ce, Yb and the actinides in our tests, it told rightly whether a magnet has a net moment or is an antiferromagnet in 29 of 41, and gave moments to 30 of 43 that have no magnetic order."}, "notes": ["The moments are spins alone, and a site's is that within a sphere whose radius is about 0.4 of its atom's shortest bond.", "The values with spin–orbit coupling rest on a further run, with no atom moved and the spins started along c. All the others leave it out.", "A partly filled 5f shell has several states in r²SCAN, and a calculation can end in one that is up to 0.1 eV per atom above the lowest, with another gap and another ranking of the magnetic orders. In our tests, r²SCAN's volumes for metals with moments on uranium ran from 4% too small to 7% too large.", "The moments on uranium are the spins alone, without the orbital moment, which opposes the spin and is usually as large or larger. The real moments on uranium, and their order, may be quite different, and in many such metals they vanish.", "DFT can miss strong correlation in the 5f bands of uranium, so the real states at the Fermi level may be quite different.", "r²SCAN can give a metal moments that are too large, or that the real one lacks, and can choose the wrong order."], "caution": "Some of these results are doubtful; see the notes after them.", "structure": {"cell": {"a": 5.529, "c": 2.984}, "sites": [["U", "1a", 0, 0, 0], ["Os", "3g", 0.5, 0, 0.5], ["B", "2c", "1/3", "2/3", 0]], "relaxed_in": "r²SCAN", "starting_structure": "a measured one from the Crystallography Open Database"}, "values": {"magnetic_order": "antiferromagnetic", "kind_of_order_is_decided_in_this_method": true, "net_moment_μB_per_formula_unit": 0.0, "site_moments_μB": {"U": [1.49, -1.49], "Os": [0.11, -0.11, 0.0]}, "with_spin_orbit": {"sizes_of_spin_moments_μB": {"U": 1.25}}, "without_it_on_the_same_k_points": {"sizes_of_spin_moments_μB": {"U": 1.48}}, "list_of_orders": [{"order": "the ground state's order (spins opposed in none of the U–U pairs at 2.99 Å and 2/3 at 5.53 Å)", "energy_meV_per_magnetic_atom": -17.7}, {"order": "spins opposed in none of the U–U pairs at 2.99 Å and 1/3 at 5.53 Å", "energy_meV_per_magnetic_atom": -5.3}, {"order": "parallel spins", "energy_meV_per_magnetic_atom": 0}, {"order": "spins opposed in half of the U–U pairs at 2.99 Å and 2/3 at 5.53 Å", "energy_meV_per_magnetic_atom": 115}, {"order": "spins opposed in all of the U–U pairs at 2.99 Å and 2/3 at 5.53 Å", "energy_meV_per_magnetic_atom": 119}]}, "ground_state": {"method": "r²SCAN", "program": "dft", "energy_above_hull_meV_per_atom": 0}, "notes_on_the_results": {"notes": ["By their coarse meshes of k-points, the list's energies can be several meV off.", "Spins are parallel out to 2.98 Å, and opposed in 2/3 of the U–U pairs at 5.53 Å and in none at 5.97 Å. The spins form alternating (100) layers, 4.8 Å apart.", "This is the lowest state found from eight collinear starts. The list's distances and energies, per U, are from rougher runs with fewer k-points, on the structure relaxed from parallel spins. With the two compared states relaxed and with the full k-points, this state lies 15.9 meV per U below parallel spins. The list leaves out further states, from +127 up."]}}